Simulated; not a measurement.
{"formula": "CuAuZn3", "space_group": "Cmcm", "property": "Mössbauer parameters", "of": {"nucleus": "197Au"}, "method": {"name": "r²SCAN", "program": "dft", "known_error": "Those of linear gold(I) were 11 to 38% too small, and those of square-planar gold(III) up to 1.9 mm/s off, most of all where the measured one is near zero."}, "notes": ["Spin–orbit coupling is left out, which can move the gradients at and beside Au. In our tests it moved some heavy elements' by next to nothing, and Bi's in Bi₂Se₃ by over half.", "The line was fitted to shifts from −1.47 to +2.45 mm/s, so one outside that range may be further off."], "values": {"sites": {"Au": {"isomer_shift_mm_per_s": null, "quadrupole_splitting_mm_per_s": 0.37, "Vzz_1e21_V_per_m2": 3.5, "asymmetry": 0.05, "Vzz_axis": "along b"}}}, "structure": {"cell": {"a": 3.877, "b": 18.671, "c": 3.894}, "sites": [["Cu", "4c", 0, 0.1478, 0.25], ["Au", "4c", 0, 0.3485, 0.25], ["Zn", "4c", 0, 0.5508, 0.25], ["Zn", "4c", 0, 0.75, 0.25], ["Zn", "4c", 0, 0.9509, 0.25]], "relaxed_in": "r²SCAN", "starting_structure": "a calculated one from the Alexandria database"}, "ground_state": {"method": "r²SCAN", "program": "dft", "energy_above_hull_meV_per_atom": 39, "magnetic_order": "none"}, "notes_on_the_results": {"notes": ["The parameters are for atoms at rest. Velocities are for the γ ray of 77.3 keV. The splitting has the sign of eQVzz, for the ground level's tabulated quadrupole moment Q of +547 mb (Stone, IAEA, INDC(NDS)-0833, 2021).", "At Au the isomer shift comes out as +2.62 mm/s.", "At Au, a coarser mesh of k-points changes the quadrupole splitting by 0.02 mm/s.", "By Löwdin's projections in the DFT code, Au's d orbitals hold 9.76 electrons, and dxy + dx²−y² − (dxz + dyz)/2 − dz² is 0.00, with z along the axis of Vzz. These counts move charge from anions to cations, so they compare only between sites with like neighbours, and to about 0.03 electron. A positive imbalance makes Vzz more positive, but uneven p orbitals, which aren't counted, often outweigh it.", "The isomer shift is against a source in Pt, from the density at the nucleus by a straight line that is fitted to the measured shifts of 12 sites. It misses those by nearly a fifth of their range, so the shift isn't given as a value."]}, "run_times": {"this_property": ["r²SCAN single point with electric field gradients (10 atoms, 2,700 k-points): 2.5 min on 4 vCPUs (Intel Xeon).", "r²SCAN single point with electric field gradients on a coarser k-mesh as a check (10 atoms, 1,280 k-points): 42 s on 4 vCPUs (Intel Xeon).", "r²SCAN single point (10 atoms, 640 k-points): 58 s on 4 vCPUs (AMD EPYC).", "Together these used 17 vCPU-minutes."]}}